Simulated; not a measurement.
{"formula": "C14H12CuN2O10", "space_group": "P-1", "property": "Bader charges", "method": {"name": "r²SCAN+rVV10, with Bader's analysis of the density", "program": "our DFT code", "known_error": "In our tests on over 100 crystals, our DFT code's and VASP's mean charges of an element differed by 0.01 e in the median, and by about 0.3 e at most, in perchlorates, where our DFT code's match a calculation with all the electrons."}, "notes": ["Sites are numbered by element in the order of the structure's list, and are given only where an element's atoms differ by 0.05 e or more.", "A Bader charge is not an oxidation state: in a salt it's usually smaller, and in an alloy it also counts how the atoms share the space.", "Our own script averages the atoms' charges, and gives any maximum of the density on a bond between two like atoms of a non-metal or metalloid to those atoms.", "The remaining notes are on the crystal's structure and ground state.", "r²SCAN binds monovalent Cu in oxides too weakly against divalent Cu and the metal, by about 0.1 eV for each Cu atom in our test against measurement. So it makes Cu₂O unstable against CuO and Cu, though the real one is stable.", "Without a U, the gap in r²SCAN+rVV10 of a compound with moments on an open d shell can be several times too narrow.", "r²SCAN+rVV10 can choose the wrong magnetic order, or give one to a crystal that really has none."], "caution": "The crystal's structure or ground state is in some doubt; see the notes after the results.", "structure": {"cell": {"a": 6.859, "b": 10.074, "c": 11.205, "alpha": 72.99, "beta": 82.48, "gamma": 84.43}, "sites": [["N", "2i", 0.0922, 0.3379, 0.2537], ["N", "2i", 0.3134, 0.6866, 0.241], ["H", "2i", 0.0168, 0.2625, 0.444], ["H", "2i", 0.0447, 0.1873, 0.0282], ["H", "2i", 0.1246, 0.9513, 0.5741], ["H", "2i", 0.1295, 0.2226, 0.705], ["H", "2i", 0.1628, 0.3561, 0.815], ["H", "2i", 0.1953, 0.4308, 0.6701], ["H", "2i", 0.3165, 0.784, 0.051], ["H", "2i", 0.373, 0.5425, 0.8295], ["H", "2i", 0.4067, 0.8223, 0.4677], ["H", "2i", 0.3876, 1.0141, 0.0725], ["H", "2i", 0.4104, 0.6174, 0.6843], ["H", "2i", 0.4694, 0.7486, 0.7934], ["Cu", "2i", 0.2146, 0.5081, 0.248], ["C", "2i", 0.0132, 0.2436, 0.3541], ["C", "2i", 0.0498, 0.8964, 0.7746], ["C", "2i", 0.0306, 0.2033, 0.1206], ["C", "2i", 0.0612, 0.8752, 0.6565], ["C", "2i", 0.1104, 0.0286, 0.7905], ["C", "2i", 0.1011, 0.3189, 0.1391], ["C", "2i", 0.2022, 0.4305, 0.0365], ["C", "2i", 0.2876, 0.5668, 0.4596], ["C", "2i", 0.3355, 0.6958, 0.3558], ["C", "2i", 0.3359, 0.7972, 0.1412], ["C", "2i", 0.3848, 0.8173, 0.3751], ["C", "2i", 0.379, 0.924, 0.1536], ["C", "2i", 0.4042, 0.9342, 0.2716], ["C", "2i", 0.4432, 0.0697, 0.2909], ["O", "2i", 0.1108, 0.1312, 0.6855], ["O", "2i", 0.1189, 0.3592, 0.7345], ["O", "2i", 0.1496, 0.0383, 0.8902], ["O", "2i", 0.22, 0.4702, 0.4285], ["O", "2i", 0.2425, 0.4156, 0.9293], ["O", "2i", 0.2427, 0.5361, 0.0668], ["O", "2i", 0.3098, 0.5614, 0.5697], ["O", "2i", 0.4128, 0.091, 0.3932], ["O", "2i", 0.454, 0.6114, 0.7654], ["O", "2i", 0.4895, 0.8387, 0.8137]], "relaxed_in": "r²SCAN+rVV10", "starting_structure": "a measured one from the Crystallography Open Database"}, "values": {"mean_charges_e": {"N": -1.32, "H": 0.39, "Cu": 1.21, "C": 0.65, "O": -1.24}, "charges_of_unlike_sites_e": {"H1": 0.13, "H2": 0.15, "H3": 0.12, "H4": 0.66, "H5": 0.64, "H6": 0.64, "H7": 0.14, "H8": 0.65, "H9": 0.15, "H10": 0.12, "H11": 0.64, "H12": 0.66, "C1": 0.57, "C2": -0.01, "C3": 0.02, "C4": 0.0, "C5": 1.71, "C6": 0.52, "C7": 1.75, "C8": 1.75, "C9": 0.52, "C10": 0.56, "C11": 0.01, "C12": 0.01, "C13": -0.01, "C14": 1.7, "O1": -1.24, "O2": -1.27, "O3": -1.22, "O4": -1.2, "O5": -1.26, "O6": -1.2, "O7": -1.27, "O8": -1.21, "O9": -1.26, "O10": -1.24}, "mean_basin_volumes_Å3": {"N": 12.4, "H": 3.7, "Cu": 9.8, "C": 8.4, "O": 16.9}}, "ground_state": {"method": "r²SCAN+rVV10", "program": "our DFT code", "energy_above_hull_meV_per_atom": 161, "magnetic_order": "ferromagnetic", "kind_of_order_is_decided_in_this_method": false}, "notes_on_the_results": {"notes": ["The remaining notes are on the crystal's structure and ground state.", "Its volume ends 7% smaller than in the measured structure from which it began. The calculation leaves out thermal and zero-point expansion.", "The magnetic order is undecided, since the lowest states are too close to rank with confidence."]}, "run_times": {"this_property": ["Our DFT code, r²SCAN+rVV10 single point with Bader charges (78 atoms, 60 k-points, spin-polarised): 4.8 min on 16 vCPUs (Intel Xeon)."]}}